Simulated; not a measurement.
{"formula": "CdFe2Br8", "space_group": "C2/m", "property": "refractive index and optical absorption", "method": {"name": "r²SCAN+U+rVV10 by independent particles, moved to HSE06's gap, without excitons, local fields, phonons or spin–orbit coupling", "program": "dft", "known_error": "We have no test on magnets, and in our tests on 54 other crystals with direct gaps over 1.2 eV, it missed the refractive index measured below the gap by 3% on average."}, "notes": ["In a magnet one shift for all transitions is crude, and those within an ion's own shell, which colour many such crystals, are missing. Local fields would lower the index and the absorption most for light polarised perpendicular to its chains.", "The onsets share the error of HSE06's gap. In our tests on 44 magnetic insulators of 3d metals, HSE06 missed the measured gap, mostly an edge of absorption, by 0.7 eV on average, and was usually too wide.", "The remaining notes are on the crystal's structure and ground state.", "In our tests on five chlorides and bromides, the gap in r²SCAN with a U was up to 1.5 eV too narrow.", "r²SCAN+U+rVV10 can choose the wrong magnetic order, or give one to a crystal that really has none."], "caution": "The crystal's structure or ground state is in some doubt; see the notes after the results.", "structure": {"cell": {"a": 13.583, "b": 7.858, "c": 6.408, "beta": 93.58}, "sites": [["Cd", "2a", 0, 0, 0], ["Fe", "4i", 0.1763, 0, 0.6249], ["Br", "4i", 0.1754, 0, 0.2548], ["Br", "4i", 0.3388, 0, 0.7476], ["Br", "8j", 0.0872, 0.2377, 0.7512]], "relaxed_in": "r²SCAN+U+rVV10 (U = 2.5 eV on Fe)", "starting_structure": "a calculated one from the Open Quantum Materials Database"}, "values": {"refractive_index_at_long_wavelengths": 2.02, "electronic_permittivity": 4.09, "refractive_index_at_589_nm": 2.19, "refractive_index_at_589_nm_by_polarisation": {"along b": 2.06, "at 12° from c": 2.2, "at 16° from a": 2.29}, "birefringence_at_long_wavelengths": 0.148, "birefringence_at_589_nm": 0.235, "abbe_number": 5.5, "onset_of_direct_absorption_at_1_per_μm_eV": 2.84, "onset_above_band_gap_eV": 0.11, "onset_of_direct_absorption_at_10_per_μm_eV": 2.93, "direct_absorption_at_589_nm_per_μm": 0, "efficiency_of_an_ideal_solar_cell_0.5_μm_thick_by_direct_absorption_percent": 6.5}, "ground_state": {"method": "r²SCAN+U+rVV10", "program": "dft", "energy_above_hull_meV_per_atom": 52, "magnetic_order": "antiferromagnetic"}, "notes_on_the_results": {"notes": ["Every transition is moved up by 0.67 eV, which makes the least direct gap 2.78 eV, as in HSE06. The band gap in HSE06 is 2.73 eV, and without phonons nothing is absorbed between the two.", "The transition across r²SCAN+U+rVV10's least direct gap is forbidden or nearly so: its Kane energy 2|p|²/m is under 0.01 eV. The first transition at that point whose mean Kane energy is 1 eV or more lies 1.87 eV higher.", "The polarisations' onsets lie close together: their spread, from where one reaches 1 per μm to where all do, is 0.03 eV.", "Up to 10 eV, the mean ε₂, smoothed by 0.1 eV, has peaks of 5.4 at 3.1 eV, 2.3 at 5.0 eV and 2.5 at 6.1 eV.", "Sunlight (AM1.5G) offers 3.7 mA/cm² above the band gap of 2.73 eV, of which a film 500 nm thick on a mirror, with no reflection at its front, absorbs 2.9 by direct transitions. With only the radiative loss of a perfect absorber with that gap, a film's efficiency would be 6.5%.", "The remaining notes are on the crystal's structure and ground state.", "The crystal's relaxation moved far from the starting structure."]}, "run_times": {"this_property": ["HSE06 single point with band energies (22 atoms, 18 k-points, bands at 8 k-points, spin-polarised): 61 s on 32 vCPUs (Intel Xeon).", "r²SCAN+U+rVV10 single point with independent-particle optics (22 atoms, 60 k-points, 30-point k-mesh for the optics, 247 bands, k·p interpolation between the k-points, spin-polarised): 2.6 min on 16 vCPUs (Intel Xeon).", "r²SCAN+U+rVV10 single point with independent-particle optics (22 atoms, 60 k-points, 1 k-point for the optics, 62 empty bands, spin-polarised): 35 s on 16 vCPUs (AMD EPYC).", "Together these used 83 vCPU-minutes."]}}